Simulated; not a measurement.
{"formula": "AgAu3Zn4", "space_group": "R-3m", "property": "Mössbauer parameters", "of": {"nucleus": "197Au"}, "method": {"name": "r²SCAN", "program": "dft", "known_error": "Those of linear gold(I) were 11 to 38% too small, and those of square-planar gold(III) up to 1.9 mm/s off, most of all where the measured one is near zero."}, "notes": ["Spin–orbit coupling is left out, which can move the gradients at and beside Au. In our tests it moved some heavy elements' by next to nothing, and Bi's in Bi₂Se₃ by over half.", "The line was fitted to shifts from −1.47 to +2.45 mm/s, so one outside that range may be further off."], "caution": "Some of these results are doubtful; see the notes after them.", "structure": {"cell": {"a": 4.448, "c": 21.845}, "sites": [["Ag", "3a", 0, 0, 0], ["Au", "3b", 0, 0, 0.5], ["Au", "6c", 0, 0, 0.2543], ["Zn", "6c", 0, 0, 0.1273], ["Zn", "6c", 0, 0, 0.3773]], "relaxed_in": "r²SCAN", "starting_structure": "a calculated one from the Alexandria database"}, "values": {"sites": {"Au1": {"isomer_shift_mm_per_s": null, "quadrupole_splitting_mm_per_s": null}, "Au2": {"isomer_shift_mm_per_s": null, "quadrupole_splitting_mm_per_s": 0.04}}}, "ground_state": {"method": "r²SCAN", "program": "dft", "energy_above_hull_meV_per_atom": 4, "magnetic_order": "none"}, "notes_on_the_results": {"notes": ["The parameters are for atoms at rest. Velocities are for the γ ray of 77.3 keV. The splitting has the sign of eQVzz, for the ground level's tabulated quadrupole moment Q of +547 mb (Stone, IAEA, INDC(NDS)-0833, 2021). A site's number counts its element's sites in the structure's order.", "At Au1 the isomer shift comes out as +2.11 mm/s.", "At Au1 the calculation gives a quadrupole splitting of 0.00 mm/s, from Vzz = −0.011 along c (towards a neighbouring Zn) and η = 0 (a coarser mesh of k-points changes it by 0.01 mm/s), with Vzz in 10²¹ V/m². The mesh changes the quadrupole splitting by more than its size, so it isn't given as a value.", "At Au2 the isomer shift comes out as +2.47 mm/s.", "At Au2, a coarser mesh of k-points changes the quadrupole splitting by 0.02 mm/s.", "So its gradient, in 10²¹ V/m², isn't given as a value: Vzz = +0.34 along c (towards a neighbouring Zn) and η = 0.", "By Löwdin's projections in the DFT code, Au1's d orbitals hold 9.79 electrons, and dxy + dx²−y² − (dxz + dyz)/2 − dz² is 0.00, with z along the axis of Vzz; Au2's d orbitals hold 9.78 electrons, and dxy + dx²−y² − (dxz + dyz)/2 − dz² is 0.00, with z along the axis of Vzz. These counts move charge from anions to cations, so they compare only between sites with like neighbours, and to about 0.03 electron. A positive imbalance makes Vzz more positive, but uneven p orbitals, which aren't counted, often outweigh it.", "The isomer shift is against a source in Pt, from the density at the nucleus by a straight line that is fitted to the measured shifts of 12 sites. It misses those by nearly a fifth of their range, so the shift isn't given as a value."]}, "run_times": {"this_property": ["r²SCAN single point with electric field gradients (8 atoms, 2,916 k-points): 57 s on 4 vCPUs (Intel Xeon).", "r²SCAN single point with electric field gradients on a coarser k-mesh as a check (8 atoms, 1,372 k-points): 66 s on 4 vCPUs (Intel Xeon).", "r²SCAN single point (8 atoms, 864 k-points): 27 s on 4 vCPUs (AMD EPYC).", "Together these used 10 vCPU-minutes."]}}